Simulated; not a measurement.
{"material": "MoSeS on PtSe₂", "family": "stacked monolayers of transition-metal dichalcogenides", "design": {"first": "PtSe2", "second": "MoSeS"}, "what": "The band offsets of one monolayer on another. The barrier for an electron is the second sheet's conduction edge less the first's, and for a hole the first's valence edge less the second's. Where a sheet's two faces are of different elements, the one named last faces the other sheet. A polar sheet's free structure may be given either way up. No sheet's stability was tested. Structures are Cartesian, in Å.", "method": "Each free sheet is relaxed in r²SCAN+rVV10 within its structure type, after a rough relaxation in PBEsol. Its band edges against the vacuum are HSE06's, with r²SCAN's shift by spin–orbit coupling. A slightly strained common cell, relaxed in r²SCAN+rVV10, adds the dipole that joining makes. It stands for a twisted or incommensurate stack, on which the spacing and binding depend. The sheets' mixing of states and screening of each other are left out, as are excitons, and an alloy is one ordered cell. All is in VASP, without spin polarisation.", "check_against_measurements": {"summary": "Five measured barriers for electrons, all between dichalcogenides of Mo, W or Pt, were missed by 0.07 eV on average, and the difference between two that share a sheet by 0.13 eV, against 0.29 for predicting no change. Three are differences of excitons' energies that neglect their binding, so are probably too small (Baranowski 2017, Catanzaro 2023, Zhao 2024), one is converted from a valence offset (Li 2021, with Goryca 2019's gaps), and the only one from tunnelling spectra was missed by 0.26 eV (Zhang 2025). No polar sheet, no sheet of Zr, Hf or Pd, and no gap or binding energy was checked.", "properties": {"barrier for electrons": {"bar": "missed, with only five measured junctions and four independent changes, where it asks for six of each (their error in a change was 0.13 eV, against 0.29 for predicting none)", "least_change_taken_as_resolved": "0.3 eV"}}, "failed": {"barrier for holes": "an error in a change of 1.12 eV, against a bar of 0.35 and 1.07 for predicting no change, mostly through three doubtful measurements among nine"}}, "caution": "Some of these results are doubtful; see the notes after them.", "first": {"name": "PtSe2", "formula": "PtSe2", "structure_type": "octahedra, like CdI₂", "edges_against_the_facing_vacuum_eV": {"r2SCAN": {"valence": -5.928, "conduction": -4.34}, "HSE06": {"valence": -6.099, "conduction": -4.167}, "HSE06_with_spin_orbit_shift": {"valence": -5.895, "conduction": -4.154}}, "edges_in_this_cell's_zone": ["Γ", "0.49 Å⁻¹ from Γ"], "gap_eV": 1.741, "least_direct_gap_eV": 2.075, "vacuum_rise_from_far_to_facing_side_eV": 0.0, "before_relaxing": {"symbols": ["Se", "Pt", "Se"], "cell": [[3.6608, 0.0, 0.0], [-1.8304, 3.170346, 0.0], [0.0, 0.0, 16.888908]], "positions": [[-0.0, 2.113564, 7.0], [0.0, 0.0, 8.444454], [1.8304, 1.056782, 9.888908]]}, "relaxed": {"symbols": ["Se", "Pt", "Se"], "cell": [[3.688999, 0.0, 0.0], [-1.844499, 3.194767, 0.0], [0.0, 0.0, 16.65252]], "positions": [[-0.0, 2.129845, 7.0], [-0.0, 0.0, 8.32626], [1.844499, 1.064922, 9.65252]]}}, "second": {"name": "MoSeS", "formula": "MoSeS", "structure_type": "trigonal prisms, like MoS₂", "edges_against_the_facing_vacuum_eV": {"r2SCAN": {"valence": -6.197, "conduction": -4.538}, "HSE06": {"valence": -6.444, "conduction": -4.41}, "HSE06_with_spin_orbit_shift": {"valence": -6.354, "conduction": -4.416}}, "edges_in_this_cell's_zone": ["K", "K"], "gap_eV": 1.938, "least_direct_gap_eV": 1.938, "vacuum_rise_from_far_to_facing_side_eV": 0.748, "before_relaxing": {"symbols": ["S", "Mo", "Se"], "cell": [[3.1571, 0.0, 0.0], [-1.57855, 2.734129, 0.0], [0.0, 0.0, 17.374148]], "positions": [[-0.0, 1.822753, 7.0], [0.0, 0.0, 8.576602], [-0.0, 1.822753, 10.374148]]}, "relaxed": {"symbols": ["S", "Mo", "Se"], "cell": [[3.239897, 0.0, 0.0], [-1.619949, 2.805833, 0.0], [0.0, 0.0, 17.215508]], "positions": [[-0.0, 1.870555, 7.0], [-0.0, 0.0, 8.522285], [-0.0, 1.870555, 10.215508]]}}, "alignment": "type II, with electrons in MoSeS and holes in PtSe₂, 1.51 eV apart", "barriers_from_first_into_second_eV": {"electron": -0.226, "hole": 0.423}, "stack": {"principal_strains": [[0.0071, 0.0071], [-0.0069, -0.0069]], "spacing_A": 3.402, "rigid_binding_meV_per_A2": 16.09, "rise_of_second_sheet_by_the_dipole_eV": 0.036, "before_relaxing": {"symbols": ["Se", "Pt", "Se", "Se", "Pt", "Se", "Se", "Pt", "Se", "S", "Mo", "Se", "S", "Mo", "Se", "S", "Mo", "Se", "S", "Mo", "Se"], "cell": [[6.434822, 0.0, 0.0], [-3.217411, 5.572719, 0.0], [0.0, 0.0, 23.207028]], "positions": [[2.144941, 3.715146, 7.0], [-0.0, 3.715146, 8.32626], [1.07247, 1.857574, 9.65252], [2.144941, 0.0, 7.0], [0.0, 0.0, 8.32626], [-2.144941, 3.715147, 9.65252], [-1.07247, 1.857573, 7.0], [3.217411, 1.857573, 8.32626], [4.289881, 1e-06, 9.65252], [0.31, 2.027573, 12.99152], [-1.298706, 2.95636, 14.513805], [0.31, 2.027573, 16.207028], [3.527411, 2.027573, 12.99152], [1.918706, 2.95636, 14.513805], [3.527411, 2.027573, 16.207028], [-1.298706, 4.813933, 12.99152], [0.31, 0.17, 14.513805], [-1.298706, 4.813933, 16.207028], [1.918705, 4.813933, 12.99152], [3.527411, 0.17, 14.513805], [1.918705, 4.813933, 16.207028]]}, "relaxed": {"symbols": ["Se", "Pt", "Se", "Se", "Pt", "Se", "Se", "Pt", "Se", "S", "Mo", "Se", "S", "Mo", "Se", "S", "Mo", "Se", "S", "Mo", "Se"], "cell": [[6.434822, 0.0, 0.0], [-3.217411, 5.572719, 0.0], [0.0, 0.0, 23.263721]], "positions": [[2.144161, 3.715989, 7.000141], [-0.000168, 3.71558, 8.315392], [1.079099, 1.856812, 9.625681], [2.144318, -0.000873, 7.000488], [-3.9e-05, -0.000369, 8.316239], [-2.147459, 3.711518, 9.630816], [-1.071206, 1.857531, 7.0], [3.21751, 1.857499, 8.311369], [4.285702, 0.004333, 9.629264], [0.305322, 2.029075, 13.036206], [-1.29999, 2.95717, 14.561302], [0.309677, 2.027631, 16.263721], [3.527253, 2.0264, 13.025148], [1.918615, 2.955605, 14.561132], [3.527105, 2.02765, 16.262677], [-1.29564, 4.816399, 13.02827], [0.310509, 0.169925, 14.561143], [-1.298914, 4.814173, 16.262985], [1.921434, 4.811167, 13.031121], [3.528434, 0.169822, 14.56071], [1.918742, 4.813867, 16.263226]]}}, "notes_on_the_results": {"warnings": ["One barrier is too near zero for this method to settle the type of alignment."]}, "run_times": ["r²SCAN+rVV10 relaxation of a free sheet in VASP, on 9×9 k-points (3 atoms): 258 s on 16 vCPUs (Intel Xeon).", "r²SCAN and HSE06 bands of a free sheet in VASP, on 12×12 k-points (3 atoms): 101 s on 16 vCPUs (AMD EPYC).", "r²SCAN bands of a free sheet with spin–orbit coupling in VASP, on 24×24 k-points (3 atoms): 111 s on 16 vCPUs (AMD EPYC).", "r²SCAN+rVV10 relaxation of a free sheet in VASP, on 10×10 k-points (3 atoms): 259 s on 16 vCPUs (AMD EPYC).", "r²SCAN and HSE06 bands of a free sheet in VASP, on 18×18 k-points (3 atoms): 279 s on 16 vCPUs (Intel Xeon).", "r²SCAN bands of a free sheet with spin–orbit coupling in VASP, on 36×36 k-points (3 atoms): 435 s on 16 vCPUs (Intel Xeon).", "r²SCAN+rVV10 search for the stack's spacing in VASP, on 4×4 k-points (21 atoms): 504 s on 16 vCPUs (Intel Xeon).", "r²SCAN+rVV10 relaxation of the stack in VASP, on 4×4 k-points (21 atoms): 701 s on 16 vCPUs (AMD EPYC).", "r²SCAN+rVV10 energy and dipole of the stack in VASP, on 4×4 k-points (21 atoms): 231 s on 16 vCPUs (AMD EPYC).", "r²SCAN+rVV10 energy and dipole of the stack's lower sheet in VASP, on 4×4 k-points (9 atoms): 157 s on 16 vCPUs (AMD EPYC).", "r²SCAN+rVV10 energy and dipole of the stack's upper sheet in VASP, on 4×4 k-points (12 atoms): 128 s on 16 vCPUs (AMD EPYC)."]}